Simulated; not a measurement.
{"formula": "NiPtZn3Sn2", "space_group": "P6_3/mmc", "property": "band gap", "method": {"name": "HSE06, without phonons or spin–orbit coupling", "program": "dft", "known_error": "In our tests HSE06 closed several narrow gaps, of up to 0.3 eV, and an optical one of 0.75 eV. A zero can also be false where the real crystal has a lower symmetry."}, "structure": {"cell": {"a": 4.224, "c": 15.436}, "sites": [["Ni", "2c", "1/3", "2/3", 0.25], ["Pt", "2a", 0, 0, 0], ["Zn", "2d", "1/3", "2/3", 0.75], ["Zn", "4e", 0, 0, 0.1716], ["Sn", "4f", "1/3", "2/3", 0.0797]], "relaxed_in": "r²SCAN", "starting_structure": "a calculated one, made by putting other elements into a structure from the Materials Project or the Crystallography Open Database and relaxing it with the learned potential PET-OMat"}, "values": {"band_gap_eV": 0.0, "band_gap_with_spin_orbit_eV": null}, "ground_state": {"method": "r²SCAN", "program": "dft", "energy_above_hull_meV_per_atom": 7, "band_gap_eV": 0.0, "band_gap_with_spin_orbit_eV": 0.0, "magnetic_order": "none"}, "notes_on_the_results": {"notes": ["HSE06 with spin–orbit coupling wasn't run, since so plain a metal would have no gap with it either."]}, "run_times": {"this_property": ["HSE06 single point with band energies (14 atoms, 98 k-points, bands at 6 k-points): 43 s on 16 vCPUs (AMD EPYC)."]}}